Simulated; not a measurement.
{"formula": "SmFeSi", "space_group": "P4/nmm", "property": "magnetic ground state among collinear orders", "method": {"name": "r²SCAN", "program": "our DFT code", "known_error": "On metals of V to Ni other than oxides and halides in our tests, it told rightly whether a magnet has a net moment or is an antiferromagnet in 82 of 96, made strong magnets' net moments 14% too large on average, and gave moments to 13 of 22 that have no magnetic order. Its competing phases and elements may have used one too. Put on one zero, their energies agreed within 0.13 meV per atom in nine of ten, but about one magnetic run in fifty ended in another state."}, "notes": ["The moments are spins alone, and a site's is that within a sphere whose radius is about 0.4 of its atom's shortest bond.", "Sm is calculated as trivalent, with its 4f electrons held in the core, so their moment and levels are left out. Its PAW file is pslibrary's, regenerated with an added f projector that was set by agreement with VASP.", "r²SCAN puts the magnetic metals Cr, Fe and Co too low in energy beside many of their compounds, so one that has been made can seem unstable, most of all where that element is among its competing phases.", "r²SCAN can give a metal moments that are too large, or that the real one lacks, and can choose the wrong order."], "caution": "Some of these results are doubtful; see the notes after them.", "values": {"magnetic_order_without_4f_moments": "antiferromagnetic", "kind_of_order_is_decided_in_this_method": true, "net_moment_without_4f_moments_μB_per_formula_unit": 0.0, "site_moments_without_4f_moments_μB": {"Fe": [2.41, -2.41]}, "list_of_orders": [{"order": "the ground state's order (spins opposed in half of the Fe–Fe pairs at 2.92 Å, all at 4.12 Å and none at 6.71 Å)", "energy_meV_per_magnetic_atom": -186}, {"order": "spins opposed in half of the Fe–Fe pairs at 2.92 Å, all at 4.12 Å and all at 6.71 Å", "energy_meV_per_magnetic_atom": -162}, {"order": "spins opposed in all of the Fe–Fe pairs at 2.92 Å, none at 4.12 Å and all at 6.71 Å", "energy_meV_per_magnetic_atom": -119}, {"order": "spins opposed in all of the Fe–Fe pairs at 2.92 Å, none at 4.12 Å and none at 6.71 Å", "energy_meV_per_magnetic_atom": -108}, {"order": "parallel spins", "energy_meV_per_magnetic_atom": 0}]}, "structure": {"origin_choice": 2, "cell": {"a": 4.124, "c": 6.71}, "sites": [["Sm", "2c", 0.25, 0.25, 0.3228], ["Fe", "2a", 0.75, 0.25, 0], ["Si", "2c", 0.25, 0.25, 0.8117]], "relaxed_in": "r²SCAN", "starting_structure": "a calculated one from the Materials Project"}, "ground_state": {"method": "r²SCAN", "program": "our DFT code", "energy_above_hull_meV_per_atom": 62}, "notes_on_the_results": {"notes": ["By their coarse meshes of k-points, the list's energies can be several meV off.", "Spins are opposed in half of the Fe–Fe pairs at 2.92 Å and in all at 4.12 Å. The spins form alternating (110) layers, 2.9 Å apart.", "This is the lowest state found from 24 collinear starts. The list's distances and energies, per Fe, are from rougher runs with fewer k-points, on one structure close to the final one. With the two compared states relaxed and with the full k-points, this state lies 89 meV per Fe below parallel spins. The list leaves out further states, from −90 up.", "In its magnetic order, a distortion strains the crystal by up to 0.7%, which is averaged out in the structure that is given."]}}